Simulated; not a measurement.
{"formula": "Ag7Zr6F31", "space_group": "R-3", "property": "effective masses", "method": {"name": "r²SCAN without spin–orbit coupling or phonons, as the bare bands' conductivity masses, averaged over each edge's carriers at 300 K", "program": "The DFT code and BoltzTraP2 26.3.1", "known_error": "We have no test on bands as narrow as its holes', whose masses depend strongly on the functional, and whose real carriers often hop as small polarons, while in our tests the electrons' masses of 12 semiconductors were 8% off HSE06's."}, "notes": ["A carrier's mass is the harmonic mean over directions.", "The distance to the next band is the least at one k-point, among the states within 0.1 eV of the edge.", "A density-of-states mass gives the effective density of states at 300 K, and can lie under the conductivity mass where a band isn't parabolic.", "Values are capped at 50 mₑ. A heavier mass is only rough, and the interpolation's noise can make it far too light.", "Coordinates of k are in the reciprocal axes of the conventional cell.", "The remaining notes are on the crystal's structure and ground state.", "r²SCAN puts Cu's and Ag's filled d levels too high, so such a compound's gap is typically 1 to 2 eV too narrow, and can close."], "caution": "Some of these results are doubtful; see the notes after them.", "structure": {"cell": {"a": 13.959, "c": 9.751}, "sites": [["Ag", "3a", 0, 0, 0], ["Ag", "18f", 0.0287, 0.4453, 0.6568], ["Zr", "18f", 0.0541, 0.8661, 0.3292], ["F", "3b", 0, 0, 0.5], ["F", "18f", 0.0229, 0.4475, 0.9261], ["F", "18f", 0.0363, 0.9108, 0.7174], ["F", "18f", 0.0413, 0.429, 0.4032], ["F", "18f", 0.048, 0.2104, 0.4976], ["F", "18f", 0.0547, 0.8752, 0.1175]], "relaxed_in": "r²SCAN", "starting_structure": "a measured one from the Crystallography Open Database"}, "values": {"electron_mass_mₑ": 0.79, "electron_masses_by_direction_mₑ": {"in the ab plane": 0.76, "along c": 0.86}, "electron_density_of_states_mass_mₑ": 0.77, "effective_density_of_conduction_states_at_300_K_per_cm3": 1.7e+19, "conduction_bottom_at": "Γ", "distance_to_the_next_conduction_band_eV": 0.51, "hole_mass_mₑ": "over 50", "hole_masses_by_direction_mₑ": {"in the ab plane": "over 50", "along c": "over 50"}, "hole_density_of_states_mass_mₑ": 28, "effective_density_of_valence_states_at_300_K_per_cm3": 3.7e+21, "valence_top_at": "zone-boundary point k = (0.5, 0, 0.5)", "distance_to_the_next_valence_band_eV": 0.0}, "ground_state": {"method": "r²SCAN", "program": "dft", "energy_above_hull_meV_per_atom": 0, "magnetic_order": "none"}, "notes_on_the_results": {"notes": ["Holes, whose edge lies at the zone-boundary point k = (0.5, 0, 0.5): 50 mₑ in the ab plane and 61 along c, with a harmonic mean of 53. Their density-of-states mass, with all bands and valleys, is 27.8 mₑ. At the edge's own wavevector, the next band lies 0.05 eV lower. Among the states within 0.1 eV of the edge, that vertical distance falls to zero.", "With spin–orbit coupling the valence top is at Γ, so the holes' masses may differ from these.", "The interpolation failed our checks on a uniform k-mesh of 125 points, so these masses are from one of 343, with any finer points near the band edges."]}, "run_times": {"this_property": ["r²SCAN single point with band energies, 10 runs (44 atoms, 3×3×3 k-mesh): from 14 s (bands at 23 k-points) to 1.7 min (bands at 379 k-points) on 16 vCPUs (AMD EPYC), summing to 11 min.", "BoltzTraP2, band interpolation and Boltzmann transport, 2 runs (44 atoms, 20 bands): 6 s (193 irreducible k-points) and 10 s (576 irreducible k-points) on 4 vCPUs (Intel Xeon).", "Together these used 2.9 vCPU-hours."]}}